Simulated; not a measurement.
{"formula": "NaUI4Br2", "space_group": "C2", "property": "magnetic ordering temperature, exchange couplings and magnons", "method": {"name": "r²SCAN+U (U = 1 eV on uranium) fit to collinear orders' energies, with a classical Monte Carlo", "program": "The DFT code and UppASD 6.0.2", "known_error": "Our tests had too few crystals with such spins to give its error."}, "notes": ["The couplings are from the energies of collinear orders, with the relaxed crystal held. 14 runs were made, in cells of up to 32 atoms. The k-meshes have 9 to 20 points.", "The Curie–Weiss temperature is much rougher than an ordering temperature, and can have the wrong sign where couplings compete.", "With the same couplings, quantum spins S would have mean-field and Curie–Weiss temperatures (S + 1)/S times as large as these classical ones.", "With a U the couplings and magnons may still be too strong. Classical spins order too low, which can hide that in the temperature.", "The remaining notes are on the crystal's structure and ground state.", "The ground state's moments on uranium are the spins alone, without the orbital moments that spin–orbit coupling brings. The real moments on uranium, and their order, may be quite different, or they may vanish.", "In our tests on UO₂, CeO₂ and CeF₃, the gap in r²SCAN+U was about 1 to 3 eV too narrow (against the measured gaps in Chen and Kaltsoyannis, J. Phys. Chem. C 126, 11426, 2022; Lukens et al., Chemical Science, 2023; and Itoh et al., Journal of Luminescence, 2009).", "With spin–orbit coupling a gap in r²SCAN+U is usually too narrow, so it needn't be nearer the real one than the gap without.", "r²SCAN+U can choose the wrong magnetic order, or give one to a crystal that really has none."], "values": {"neel_temperature_K": null}, "structure": {"cell": {"a": 7.607, "b": 12.643, "c": 7.529, "beta": 111.85}, "sites": [["Na", "2a", 0, 0, 0], ["U", "2b", 0, 0.1951, 0.5], ["I", "4c", 0.2371, 0.1919, 0.2695], ["I", "4c", 0.2462, 0.0294, 0.7443], ["Br", "4c", 0.2245, 0.3444, 0.7293]], "relaxed_in": "r²SCAN+U (U = 1 eV on uranium)", "starting_structure": "a calculated one, made by putting other elements into a structure from the Materials Project or the Crystallography Open Database and relaxing it with the learned potential PET-OMat"}, "ground_state": {"method": "r²SCAN+U", "program": "dft", "energy_above_hull_meV_per_atom": 46, "magnetic_order": "antiferromagnetic"}, "notes_on_the_results": {"notes": ["Because of the f moments of U, none of the figures below is given as a value.", "They are fitted to E = −Σ J e·e over pairs of unit vectors, so a positive J favours parallel spins. There are 4 couplings, out to 8.5 Å, which take in those of longer bonds. The fit misses the energies by 0.11 meV per spin, where those energies span 2.5 meV per spin. So large a misfit could hide weak couplings that matter, so the results are rough. The spins are U 1.0 μB, as their shares of the net moment when all are parallel. Spin–orbit coupling is left out, and the functional describes the f moments of U badly, so what follows may be far from the truth.", "The chief couplings in meV, each with the first atom's number of such neighbours and how their spins lie: U–U −0.24 (4 at 7.38 Å, opposed), −0.27 (2 at 7.53 Å, opposed), −0.24 (2 at 7.61 Å, parallel), −0.50 (2 at 8.48 Å, opposed).", "All of one atom's couplings add up to: U +2.03 meV. In such a sum each counts as positive where it favours this order. In the model, parallel spins lie 2.5 meV per spin above this order, with the structure held.", "In the model this order is stable against every small turn, so no spiral, canting or other order lies lower.", "In a classical Monte Carlo (UppASD) it orders at 5.3 K, against 7.9 K in mean field. The Curie–Weiss temperature is −12 K for these classical spins.", "Magnons, by UppASD's linear spin-wave theory without anisotropy: their band is 5.0 meV wide, and long waves travel at 4.4 km/s in the fastest direction and 1.2 in the slowest."]}, "run_times": {"this_property": ["r²SCAN+U single point, 6 runs (16 atoms, spin-polarised): from 2.4 min to 5.1 min (both of those: 18 k-points) on 4 vCPUs (Intel Xeon), summing to 22 min.", "r²SCAN+U single point, 8 runs (spin-polarised): from 42 s (16 atoms, 18 k-points) to 2.8 min (32 atoms, 9 k-points) on 16 vCPUs (Intel Xeon), summing to 13 min.", "UppASD, classical Heisenberg Monte Carlo temperature scan with the model's ground state and spin waves (2 spins and 10 couplings per cell, supercells of some thousands of spins): 30 s on 16 vCPUs (AMD EPYC).", "Together these used 5.1 vCPU-hours."]}}